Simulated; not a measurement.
{"formula": "Cu2HgSiSe2S2", "space_group": "C2", "property": "surface energy and band edges", "of": {"face": "(1 1 0)", "terminations": ["Hg, with Se at 0.73 Å beneath it as cut", "S, with Cu at 0.52 Å beneath it as cut"]}, "method": {"name": "r²SCAN on a slab", "program": "dft"}, "notes": ["The cut breaks 6.0 Hg–S (2.61 Å), 3.0 Cu–S (2.28 Å) and 3.0 Cu–Se (2.44 Å) bonds per nm², for the two new faces together.", "The slab's two sides differ, so its energy and stress are their means, and any pair of numbers is in the order of the terminations.", "The slab is bare and stoichiometric. A learned potential (PET-OMat) chose its cut.", "The values leave out spin–orbit coupling.", "The remaining notes are on the crystal's structure and ground state.", "r²SCAN puts Cu's and Ag's filled d levels too high, so such a compound's gap is typically 0.6 to 1.1 eV too narrow, and can close."], "caution": "Some of these results are doubtful; see the notes after them.", "structure": {"cell": {"a": 11.9, "b": 5.605, "c": 5.613, "beta": 117.3}, "sites": [["Cu", "4c", 0.2502, 0, 0.2799], ["Hg", "2a", 0, 0.506, 0], ["Si", "2b", 0, 0.0208, 0.5], ["Se", "4c", 0.1362, 0.79, 0.8533], ["S", "4c", 0.1277, 0.2273, 0.4072]], "relaxed_in": "r²SCAN", "starting_structure": "a calculated one from the Open Quantum Materials Database", "slab": {"atoms": 40, "thickness_A": 24.8, "surface_cell": {"a": 5.61, "b": 6.58, "gamma": 114.5}}}, "values": {"mean_surface_energy_J_per_m2": null, "ionisation_energy_eV": null, "electron_affinity_eV": null}, "ground_state": {"method": "r²SCAN", "program": "dft", "energy_above_hull_meV_per_atom": 21, "magnetic_order": "none"}, "notes_on_the_results": {"notes": ["As cut, the slab has an electric field inside, from a polar cut or from charge that passes between its sides, and it wasn't relaxed. Another termination of this face needn't have one. Such a field tilts a slab's levels, and makes its energy depend on its thickness. So its figures are unreliable, and none is given as a value."], "on_the_method": {"known_error": "None applies, since it gives no value."}}, "run_times": {"this_property": ["The learned potential PET-OMat, first guess at the structure, which DFT may not use (8 atoms): 11 s on 4 vCPUs (AMD EPYC).", "The learned potential PET-OMat, screening and relaxations of candidate slabs, 3 runs (at most 128 atoms): from 58 s (1 face) to 5.6 min (15 faces) on 16 vCPUs, summing to 7.5 min.", "r²SCAN relaxation in a fixed cell (24 atoms, 16 k-points, cell with vacuum, 5 steps): 88 s on 4 vCPUs (Intel Xeon 6975P-C).", "r²SCAN relaxation in a fixed cell, 7 runs (cell with vacuum): from 33 s (32 atoms, 16 k-points, 5 steps) to 3.2 min (80 atoms, 12 k-points, 6 steps) on 16 vCPUs, summing to 13 min.", "r²SCAN single point, 8 runs: from 16 s (8 atoms, 175 k-points) to 2.0 min (16 atoms, 105 k-points) on 4 vCPUs, summing to 6.3 min.", "r²SCAN single point, 20 runs: from 15 s (32 atoms, 25 k-points, cell with vacuum) to 6.3 min (80 atoms, 54 k-points, cell with vacuum) on 16 vCPUs, summing to 34 min.", "r²SCAN single point (48 atoms, 15 k-points, cell with vacuum): 4 s on one H100 GPU.", "r²SCAN single point with band energies, 4 runs (cell with vacuum): from 59 s (32 atoms, 25 k-points, bands at 28 k-points) to 4.0 min (80 atoms, 15 k-points, bands at 17 k-points) on 16 vCPUs (AMD EPYC), summing to 11 min.", "r²SCAN single point with band energies (8 atoms, 5×5×5 k-mesh, bands at 1 k-point): 17 s on 4 vCPUs (AMD EPYC).", "HSE06 single point with band energies (8 atoms, 5×5×5 k-mesh, bands at 5 k-points): 44 s on 16 vCPUs (AMD EPYC).", "HSE06 single point, 3 runs (cell with vacuum): from 68 s (24 atoms, 9 k-points) to 2.9 min (48 atoms, 6 k-points) on 16 vCPUs (AMD EPYC), summing to 6.8 min.", "Together these used 20 vCPU-hours and 4 s of an H100.", "These runs were for 6 cuts of its faces together."]}}